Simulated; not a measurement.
{"formula": "Bi14MoO24", "space_group": "P1", "property": "band gap", "method": {"name": "HSE06, without phonons or spin–orbit coupling, but for the values that name the coupling", "program": "dft", "known_error": "In our tests on 25 oxides of early transition metals to which it gave 2 to 4 eV, HSE06 missed the measured gap, mostly an edge of absorption, by 0.4 eV on average, and was usually too wide."}, "notes": ["HSE06's band edges were sought on its k-mesh, at points where the ground state's bands lie at or near their edges, and where its own levels pointed to a narrower gap. So a place that symmetry doesn't fix is usually taken from those bands, and is only rough.", "The change that spin–orbit coupling makes to the gap is from HSE06 made self-consistent with it.", "HSE06's band edges weren't searched for again with the coupling, so its gap with that may really be narrower.", "Coordinates of k are in the reciprocal axes of the conventional cell."], "caution": "The crystal's structure or ground state is in some doubt; see the notes after the results.", "values": {"band_gap_eV": 3.8, "gap_type": "indirect", "valence_top_at": "near k = (0.01, 0.02, 0.24)", "conduction_bottom_at": "zone-boundary point k = (0.5, −0.5, 0)", "least_direct_gap_eV": 3.86, "least_direct_gap_at": "near k = (0, 0, 0.08)", "band_gap_with_spin_orbit_eV": 3.47, "least_direct_gap_with_spin_orbit_eV": 3.51}, "structure": {"cell": {"a": 8.767, "b": 8.793, "c": 10.585, "alpha": 65.77, "beta": 65.8, "gamma": 89.85}, "sites": [["Bi", "1a", 0, 0, 0], ["Bi", "1a", 0.0249, 0.4947, 0.6617], ["Bi", "1a", 0.1157, 0.9342, 0.3539], ["Bi", "1a", 0.1979, 0.4081, 0.9973], ["Bi", "1a", 0.25, 0.8349, 0.6611], ["Bi", "1a", 0.3368, 0.339, 0.3229], ["Bi", "1a", 0.4061, 0.8055, 0.0034], ["Bi", "1a", 0.5345, 0.7504, 0.318], ["Bi", "1a", 0.5992, 0.2128, -0.0007], ["Bi", "1a", 0.6788, 0.7156, 0.6681], ["Bi", "1a", 0.745, 0.1459, 0.3212], ["Bi", "1a", 0.8145, 0.6225, 0.9784], ["Bi", "1a", 0.9042, 0.0591, 0.6675], ["Bi", "1a", 0.942, 0.5545, 0.3175], ["Mo", "1a", 0.4839, 0.3031, 0.6315], ["O", "1a", 0.0099, 0.8743, 0.8229], ["O", "1a", 0.0727, 0.5807, 0.816], ["O", "1a", 0.0896, 0.399, 0.4183], ["O", "1a", 0.1386, 0.7688, 0.1698], ["O", "1a", 0.1646, 0.0316, 0.5088], ["O", "1a", 0.226, 0.7328, 0.5081], ["O", "1a", 0.2713, 0.209, 0.6973], ["O", "1a", 0.2882, 0.2733, 0.1709], ["O", "1a", 0.3545, 0.6484, 0.9067], ["O", "1a", 0.4717, 0.9462, 0.1619], ["O", "1a", 0.4674, 0.6065, 0.1565], ["O", "1a", 0.4873, 0.4663, 0.6887], ["O", "1a", 0.581, 0.3951, 0.4268], ["O", "1a", 0.5886, 0.9032, 0.4164], ["O", "1a", 0.5984, 0.1497, 0.7002], ["O", "1a", 0.645, 0.2733, 0.1527], ["O", "1a", 0.711, 0.8171, 0.8247], ["O", "1a", 0.769, 0.516, 0.8177], ["O", "1a", 0.7994, 0.7841, 0.1472], ["O", "1a", 0.8468, 0.1549, 0.9057], ["O", "1a", 0.8663, 0.9766, 0.5079], ["O", "1a", 0.9229, 0.6742, 0.5084], ["O", "1a", 0.9603, 0.0917, 0.1755], ["O", "1a", 0.9832, 0.4619, 0.1449]], "relaxed_in": "r²SCAN", "starting_structure": "a calculated one from the Materials Project"}, "ground_state": {"method": "r²SCAN", "program": "dft", "energy_above_hull_meV_per_atom": 0, "band_gap_eV": 3.15, "band_gap_with_spin_orbit_eV": 2.84, "magnetic_order": "none"}, "notes_on_the_results": {"notes": ["The remaining notes are on the crystal's structure and ground state.", "The ground state's band edges weren't searched for again with spin–orbit coupling, so its gap with that may be too wide."]}, "run_times": {"this_property": ["HSE06 single point with band energies, 2 runs (39 atoms): 87 s (8 k-points, bands at 3 k-points) and 3.6 min (12 k-points, bands at 10 k-points) on 32 vCPUs.", "HSE06+SOC single point with band energies (39 atoms, 8 k-points, bands at 3 k-points): 38 min on 8 vCPUs (AMD EPYC).", "Together these used 7.7 vCPU-hours."]}}